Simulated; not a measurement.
{"formula": "Rb4AgCd3F12", "space_group": "Im-3m", "property": "refractive index and optical absorption", "method": {"name": "r²SCAN by independent particles, moved to HSE06's gap, without excitons, local fields, phonons or spin–orbit coupling", "program": "dft", "known_error": "We have no test on magnets, and in our tests on 54 other crystals with direct gaps over 1.2 eV, it missed the refractive index measured below the gap by 3% on average."}, "notes": ["The onsets share the error of HSE06's gap. We have no test on such magnets, and in our tests on 44 magnetic insulators of 3d metals HSE06 missed the measured gap by 0.7 eV on average.", "The remaining notes are on the crystal's structure and ground state.", "r²SCAN can choose the wrong magnetic order, or give one to a crystal that really has none."], "caution": "Some of these results are doubtful; see the notes after them.", "structure": {"cell": {"a": 8.821}, "sites": [["Rb", "8c", 0.25, 0.25, 0.25], ["Ag", "2a", 0, 0, 0], ["Cd", "6b", 0, 0.5, 0.5], ["F", "12d", 0.25, 0, 0.5], ["F", "12e", 0.25, 0, 0]], "relaxed_in": "r²SCAN", "starting_structure": "a calculated one from the Alexandria database"}, "values": {"refractive_index_at_long_wavelengths": 1.58, "electronic_permittivity": 2.5, "refractive_index_at_589_nm": 1.77, "abbe_number": null, "onset_of_direct_absorption_at_1_per_μm_eV": 2.11, "onset_above_band_gap_eV": 0.11, "onset_of_direct_absorption_at_10_per_μm_eV": 2.81, "direct_absorption_at_589_nm_per_μm": 0.71, "efficiency_of_an_ideal_solar_cell_0.5_μm_thick_by_direct_absorption_percent": 13.8}, "ground_state": {"method": "r²SCAN", "program": "dft", "energy_above_hull_meV_per_atom": 19, "magnetic_order": "antiferromagnetic"}, "notes_on_the_results": {"notes": ["Every transition is moved up by 1.57 eV, which makes the least direct gap 2.09 eV, as in HSE06. The band gap in HSE06 is 2.01 eV, and without phonons nothing is absorbed between the two. The calculated cell, of 40 atoms, is nearly 8 copies of a smaller one, whose bands it folds together, so the least direct gap here may be an indirect gap of that smaller cell.", "The transition across r²SCAN's least direct gap is forbidden or nearly so: its Kane energy 2|p|²/m is under 0.01 eV. No transition at that point up to 3.0 eV higher has a mean Kane energy of 1 eV.", "Some polarisation reaches 1 per μm at 2.10 eV, and at 2.55 eV all of them do, a spread of 0.46 eV. In between, the strongest absorption falls back to 0.04 per μm, at 2.38 eV.", "Up to 9 eV, the mean ε₂, smoothed by 0.1 eV, has peaks of 0.45 at 2.2 eV, 0.72 at 2.8 eV, 0.84 at 4.3 eV and 0.28 at 6.6 eV.", "Light of 589 nm lies above the direct gap, so the index there is the real part of a complex one, which we haven't tested and which can change fast with the wavelength. The mean index rises by 0.0136 from 656 to 486 nm, for an Abbe number of 57.2, which doesn't count, since the crystal absorbs at or near those wavelengths.", "Sunlight (AM1.5G) offers 14.4 mA/cm² above the band gap of 2.01 eV, of which a film 500 nm thick on a mirror, with no reflection at its front, absorbs 8.8 by direct transitions. With only the radiative loss of a perfect absorber with that gap, a film's efficiency would be 13.8%. That is as uncertain as the absorption near the edge.", "The shift exceeds the gap that it corrects, so the strength of the absorption near the edge is uncertain. Where that absorption is strong, the index is uncertain too, even at long wavelengths. In a magnet one shift for all transitions is crude, and those within an ion's own shell, which colour many such crystals, are missing. Its magnetic order, with its orbitals, has less symmetry than the given structure, and so adds to any difference between polarisations. Domains, or warmth, would average that part out.", "The order of its spins splits polarisations that the given structure makes alike, so the spread of the onsets is unsure, and the birefringence may owe something to that order.", "The remaining notes are on the crystal's structure and ground state.", "A distortion to a lower symmetry strains the crystal by up to 1.4% and shifts atoms by up to 0.09 Å, which is averaged out in the structure that is given.", "Without a U, the gap in r²SCAN of a compound with moments on an open d shell can be several times too narrow."]}, "run_times": {"this_property": ["HSE06 single point with band energies (40 atoms, 16 k-points, bands at 3 k-points, spin-polarised): 99 s on 32 vCPUs (Intel Xeon).", "r²SCAN single point with independent-particle optics (40 atoms, 63 k-points, 336 bands, k·p interpolation between the k-points, spin-polarised): 4.1 min on 16 vCPUs (Intel Xeon).", "r²SCAN single point with independent-particle optics (40 atoms, 63 k-points, 1 k-point for the optics, 54 empty bands, spin-polarised): 1.8 min on 16 vCPUs (Intel Xeon).", "Together these used 2.4 vCPU-hours."]}}